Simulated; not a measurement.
{"formula": "Fr2LiGdI6", "space_group": "Fm-3m", "property": "relaxed structure and formation energy", "method": {"name": "r²SCAN+rVV10", "program": "our DFT code", "known_error": "On compounds with a large volume per atom in our tests, it missed measured formation enthalpies by 0.06 eV per atom and volumes by 1.7% on average."}, "notes": ["DFT took every step of the relaxation. No distortion of lower symmetry was looked for, except any that an order of spins or orbitals brings, so the crystal may be unstable against one.", "The values with spin–orbit coupling rest on a further run, with no atom moved and the spins started along c. All the others leave it out. In our tests on six compounds, our DFT code and VASP differed by 0.01 eV per atom on average in the coupling's effect on the formation energy.", "The hull is built from a list of measured and predicted phases of these elements, in the same method. Most of those were relaxed by a learned potential and then loosely by DFT, which in a few left the potential's cell as it was.", "Our list of phases has no other structure of this formula, so none was compared.", "Nearly all the compounds of Fr from which the hull is built are copies of like elements' compounds, so a missing competing phase is likelier than usual.", "Francium has no stable isotope, so this crystal is radioactive.", "The gap of a halide in r²SCAN+rVV10 is typically 25 to 35% too narrow, by our tests.", "With spin–orbit coupling a gap in r²SCAN+rVV10 is usually too narrow, so it needn't be nearer the real one than the gap without.", "r²SCAN+rVV10 can choose the wrong magnetic order, or give one to a crystal that really has none."], "caution": "Some of these results are doubtful; see the notes after them.", "values": {"formation_energy_eV_per_atom": -1.648, "energy_above_hull_meV_per_atom": 0, "band_gap_eV": 2.53, "gap_is_direct": true, "least_direct_gap_eV": 2.53, "density_g_per_cm3": 5.35, "volume_Å3_per_atom": 42.55, "magnetic_order": "ferromagnetic", "kind_of_order_is_decided_in_this_method": false, "net_moment_μB_per_formula_unit": 7.0, "formation_energy_with_spin_orbit_eV_per_atom": -1.633, "band_gap_with_spin_orbit_eV": 2.17, "dimensions_of_bonding": 3, "is_polar": false, "nearest_neighbours_Å": {"Li–I": 2.95, "Gd–I": 3.02, "Fr–I": 4.22}, "neighbours": {"Fr": "12 I at 4.22 Å [FrI₁₂ cuboctahedron]", "Li": "6 I at 2.95 Å [LiI₆ octahedron]", "Gd": "6 I at 3.02 Å [GdI₆ octahedron]", "I": "1 Li at 2.95 Å, 1 Gd at 3.02 Å and 4 Fr at 4.22 Å"}, "lowest_mixture_of_other_formulas": [{"formula": "Fr3Gd2I9", "space_group": "P6_3/mmc", "share_of_atoms": 0.467, "formation_energy_eV_per_atom": -1.697, "structure_is_by_analogy": true}, {"formula": "Fr3GdI6", "space_group": "P4_2/m", "share_of_atoms": 0.333, "formation_energy_eV_per_atom": -1.729, "structure_is_by_analogy": true}, {"formula": "LiI", "space_group": "Fm-3m", "share_of_atoms": 0.2, "formation_energy_eV_per_atom": -1.365, "structure_is_from": "the Materials Project"}], "energy_above_that_mixture_meV_per_atom": -6}, "structure": {"cell": {"a": 11.939}, "sites": [["Fr", "8c", 0.25, 0.25, 0.25], ["Li", "4a", 0, 0, 0], ["Gd", "4b", 0.5, 0.5, 0.5], ["I", "24e", 0.2467, 0, 0]], "relaxed_in": "r²SCAN+rVV10", "before_relaxation": {"source": "a guess, made by putting other elements into another crystal's structure, with its cell estimated from like compounds, by learned potentials and a fit to DFT's volumes", "space_group": "Fm-3m", "cell": {"a": 12.245}, "sites": [["Fr", "8c", 0.25, 0.25, 0.25], ["Li", "4a", 0, 0, 0], ["Gd", "4b", 0.5, 0.5, 0.5], ["I", "24e", 0.2487, 0, 0]]}}, "notes_on_the_results": {"notes": ["Another state ties with parallel spins, which are shown by convention.", "Through its 6 I, Li shares corners with 6 Gd. Through its 6 I, Gd shares corners with 6 Li. That count leaves out Fr.", "The formation energy is relative to bcc Fr (a calculated form, as the solid has never been made), bcc Li, ferromagnetic hcp Gd and solid I₂.", "The relaxed crystal is itself among the listed phases, one built by analogy with a form of Cs₂LiYI₆.", "The magnetic order is undecided, since the lowest states are too close to rank with confidence. The spins lie 8.4 Å or more apart and hardly couple, so they would be paramagnetic at all but the lowest temperatures.", "The band gap is direct, at Γ. Both edges of the gap belong to the minority spin."]}, "run_times": {"relaxation_and_ground_state": ["Our DFT code, r²SCAN+rVV10 single point, 5 runs (spin-polarised): from 51 s (10 atoms, 16 k-points, light settings) to 2.2 min (10 atoms, 3×3×3 k-mesh) on 4 vCPUs (Intel Xeon), summing to 7.5 min.", "Our DFT code, r²SCAN+rVV10 relaxation, 4 runs (spin-polarised): from 59 s (10 atoms, 5×5×5 k-mesh, 2 steps) to 3.0 min (20 atoms, 64 k-points, 2 steps) on 16 vCPUs (Intel Xeon), summing to 7.2 min.", "Our DFT code, r²SCAN+rVV10 single point with band energies (10 atoms, 128 k-points, bands at 22 k-points, spin-polarised): 55 s on 16 vCPUs (Intel Xeon).", "Our DFT code, r²SCAN+rVV10 single point with band energies, 2 runs (10 atoms, spin-polarised): 3.0 min (16 k-points, bands at 7 k-points) and 4.4 min (128 k-points, bands at 2 k-points) on 4 vCPUs (Intel Xeon).", "Our DFT code, r²SCAN+rVV10+SOC single point with band energies, 2 runs (10 atoms, 16 k-points): 4.4 min (with a search for the band edges over many further k-points) and 4.6 min (bands at 7 k-points) on 16 vCPUs (Intel Xeon).", "Together these used 5.6 vCPU-hours."]}}